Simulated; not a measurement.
{"formula": "Cs2CeFe2O6", "space_group": "R-3m", "property": "magnetocrystalline anisotropy and orbital moments", "method": {"name": "r²SCAN with spin–orbit coupling, in the projected form, by second variation", "program": "dft", "known_error": "On insulators with first-row d³ or high-spin d⁵ ions in our tests, it missed the measured anisotropy by up to 0.35 meV per magnetic atom. On eight of those in the DFT code, second variation missed by up to 0.13 meV, which was half of that crystal's measured value, and gave the wrong sign for one with a tiny anisotropy. r²SCAN has no unique form for spins that can tilt. On 60 random magnets with small cells, in the DFT code but with older PAW data and coarser k-meshes, the spin–orbit part in its multicollinear form, which we trust less, differed from the projected form's by a median of 21%, and had the other sign for 6. In the projected form, second variation came within 10% of self-consistent runs for 56 of the 58 of those that had both."}, "notes": ["These values belong to the calculated collinear order, which may well not be the real one, and another order would have others.", "The anisotropy is for 0 K, and includes the dipolar energy. We haven't tested the orbital moments against measurements.", "The remaining notes are on the crystal's structure and ground state.", "In our tests on oxides, the gap in r²SCAN with a U missed measured ones by 0.5 eV on average, and was about as often too wide as too narrow.", "r²SCAN+U can choose the wrong magnetic order, or give one to a crystal that really has none."], "structure": {"cell": {"a": 6.244, "c": 19.031}, "sites": [["Cs", "6c", 0, 0, 0.2098], ["Ce", "3a", 0, 0, 0], ["Fe", "6c", 0, 0, 0.4028], ["O", "18h", 0.1667, 0.8333, 0.5952]], "relaxed_in": "r²SCAN+U (U = 1 eV on Ce and 2.5 eV on Fe)", "starting_structure": "a calculated one from the Alexandria database"}, "values": {"anisotropy_constant_MJ_per_m3": 0.26, "anisotropy_energy_meV_per_magnetic_atom": 0.18, "easy_axis": "[0.13 0.26 1]", "hard_axis": "a", "direction_is_clear_of_the_known_error": false, "orbital_moments_μB": {"spins along [0.13 0.26 1]": {"Ce": -0.015, "Fe": 0.018}, "spins along [0.50 1 −0.02]": {"Ce": -0.021, "Fe": 0.014}}}, "ground_state": {"method": "r²SCAN+U", "program": "dft", "energy_above_hull_meV_per_atom": 253, "magnetic_order": "antiferromagnetic"}, "notes_on_the_results": {"notes": ["In the calculated order, spins are opposed in all of the Fe–Fe pairs at 3.70 Å and in 2/3 at 4.47 Å. The real crystal's pattern can be another.", "Spin–orbit coupling is added to the collinear state by second variation. In r²SCAN the spin moments within atomic spheres are Ce ±0.08, Fe ±3.43, O ±0.21 μB. This calculation leaves out the U, so its moments and gap differ from the ground state's. Without spin–orbit coupling, and on a rough k-mesh, the gap is about 0.9 eV.", "The easiest direction comes out as [0.13 0.26 1]. Spins along [0.50 1 −0.02] cost 0.177 meV per magnetic atom more, and along a, the hardest, 0.231. The barrier between the first two is K = 0.265 MJ/m³. In our tests on insulators semilocal functionals have missed by as much as this K, so which direction is easiest is in some doubt. The order has less symmetry than the crystal, and this is for the domain whose spins are reversed by the shortest step along [110] and kept by that along a.", "In meV per magnetic atom, the energy along [0.50 1 −0.02] less that along [0.13 0.26 1] is made of +0.246 from spin–orbit coupling in second variation and −0.069 from the dipolar fields between the atoms (without a sample's shape). Half the change in each element's spin–orbit energy is Cs +0.017, Ce −0.108, Fe +0.225, O +0.075. That splits what two elements cause together equally between them, and would add up to the first part if second order were exact.", "Orbital moments are means over a site's atoms, projected on orthogonalised (Löwdin) atomic orbitals, in second variation, and positive where parallel to the atom's spin.", "The dipolar part is summed over the spin density of the run without spin–orbit coupling. It leaves out each atom's field on itself, taking an atom to be all the points that lie nearest to it. With touching spheres as the atoms, it would be −0.014 meV per magnetic atom, in place of −0.069.", "In its projected form, r²SCAN sees the spin density only along the direction that is being tested, so a tilt of the spins away from that direction has no exchange field.", "The finest k-mesh has 400 points, with a smearing of 0.05 eV. The directions are compared by their free energies at that smearing. The PAW data and the cutoff, of 594 eV, are the defaults of the DFT code."]}, "run_times": {"this_property": ["r²SCAN single point, 2 runs (22 atoms, spin-polarised): 27 s (30 k-points) and 33 s (50 k-points) on 8 vCPUs (Intel Xeon).", "NumPy and SciPy, dipolar sum over the spin density: 14 s on 8 vCPUs (Intel Xeon).", "r²SCAN single point with force-theorem magnetic anisotropy, continued from the converged state, 2 runs (22 atoms, 50 k-points, spin-polarised): 2.5 min and 8.9 min (400-point k-mesh for the non-self-consistent bands) on 8 vCPUs (Intel Xeon).", "Together these used 1.7 vCPU-hours."]}}